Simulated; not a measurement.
{"formula": "Mo6PCl17", "space_group": "Imm2", "property": "magnetic ground state among collinear orders", "method": {"name": "r²SCAN+U+rVV10 (U = 2.7 eV on Mo)", "program": "dft", "known_error": "On oxides and halides with a U in our tests, it told rightly whether a magnet has a net moment or is an antiferromagnet in 158 of 184, missed measured ordered moments by 0.3 μB on average, and gave an order to 10 of 11 that really have none. Its competing phases and elements may have used any of our builds. Put on one zero, their energies agreed within 0.13 meV per atom in nine of ten, but about one magnetic run in fifty ended in another state."}, "notes": ["The moments are spins alone, and a site's is that within a sphere whose radius is about 0.4 of its atom's shortest bond. That holds only a third to three quarters of a 4d or 5d ion's spin.", "A label such as Mo1 counts that element's sites, in the structure's order."], "caution": "Some of these results are doubtful; see the notes after them.", "structure": {"cell": {"a": 7.169, "b": 16.537, "c": 9.834}, "sites": [["Mo", "4c", 0.2549, 0, 0], ["Mo", "4d", 0, 0.0908, 0.4243], ["Mo", "4d", 0, 0.1558, 0.1381], ["P", "2a", 0, 0, 0.1927], ["Cl", "2a", 0, 0, 0.8321], ["Cl", "2b", 0, 0.5, 0.3204], ["Cl", "2b", 0, 0.5, 0.6763], ["Cl", "4c", 0.2368, 0, 0.52], ["Cl", "4d", 0, 0.1733, 0.6129], ["Cl", "4d", 0, 0.2958, 0.1168], ["Cl", "8e", 0.2567, 0.3303, 0.8151], ["Cl", "8e", 0.2538, 0.1476, 0.9739]], "relaxed_in": "r²SCAN+U+rVV10 (U = 2.7 eV on Mo)", "starting_structure": "a guess, made by putting other elements into another crystal's structure, and relaxing or resizing it with learned potentials"}, "values": {"magnetic_order": "antiferromagnetic", "kind_of_order_is_decided_in_this_method": true, "net_moment_μB_per_formula_unit": 0.0, "site_moments_μB": {"Mo1": [2.07, -2.07], "Mo2": [1.63, -1.63], "Mo3": [1.7, -1.7], "P": [0.04, -0.04], "Cl4": [0.03, -0.03], "Cl6": [0.04, -0.04]}, "list_of_orders": [{"order": "the ground state's order (spins opposed in none of the Mo2–Mo2 pairs at 3.02 Å, all of the Mo2–Mo3 pairs at 3.17 Å, all of the Mo1–Mo3 pairs at 3.48 Å, none of the Mo1–Mo1 pairs at 3.53 Å, all at 3.59 Å and half of the Mo2–Mo3 pairs at 5.78 Å)", "energy_meV_per_magnetic_atom": -21}, {"order": "spins opposed in none of the Mo2–Mo2 pairs at 3.02 Å, all of the Mo2–Mo3 pairs at 3.17 Å, all of the Mo1–Mo3 pairs at 3.48 Å, none of the Mo1–Mo1 pairs at 3.53 Å, all at 3.59 Å and none of the Mo2–Mo3 pairs at 5.78 Å", "energy_meV_per_magnetic_atom": -18.5}, {"order": "spins opposed in none of the Mo2–Mo2 pairs at 3.02 Å, all of the Mo2–Mo3 pairs at 3.17 Å, all of the Mo1–Mo3 pairs at 3.48 Å, none of the Mo1–Mo1 pairs at 3.53 Å, all at 3.59 Å and all of the Mo2–Mo3 pairs at 5.78 Å", "energy_meV_per_magnetic_atom": -18.5}, {"order": "spins opposed in all of the Mo2–Mo2 pairs at 3.02 Å, all of the Mo2–Mo3 pairs at 3.17 Å, half of the Mo1–Mo3 pairs at 3.48 Å, all of the Mo1–Mo1 pairs at 3.53 Å, all at 3.59 Å and none of the Mo2–Mo3 pairs at 5.78 Å", "energy_meV_per_magnetic_atom": -1.5}, {"order": "spins opposed in none of the Mo2–Mo2 pairs at 3.02 Å, none of the Mo2–Mo3 pairs at 3.17 Å, all of the Mo1–Mo3 pairs at 3.48 Å, all of the Mo1–Mo1 pairs at 3.53 Å, all at 3.59 Å and none of the Mo2–Mo3 pairs at 5.78 Å", "energy_meV_per_magnetic_atom": 0}]}, "ground_state": {"method": "r²SCAN+U+rVV10", "program": "dft", "energy_above_hull_meV_per_atom": 198}, "notes_on_the_results": {"notes": ["By their coarse meshes of k-points, the list's energies can be several meV off.", "The crystal's relaxation moved far from the starting structure.", "The lowest calculated mixture of competing phases rests on the fitted energy of Mo, with which that metal's compounds are usually off by 0.1 eV for each of its atoms, and seldom by over 0.3. Alloys and other metal-rich compounds of Mo are left out in r²SCAN+U+rVV10, and one of them might lower the mixture.", "Spins are opposed in all of the Mo2–Mo3 pairs at 3.01 Å and in all of the Mo1–Mo3 pairs at 3.44 Å.", "This is the lowest state found from 46 collinear starts. The list's distances and energies, per Mo, are from rougher runs with fewer k-points, on the structure relaxed from parallel spins. With the two compared states relaxed and with the full k-points, this state lies 68 meV per Mo below the state that parallel spins led to. Some spins of a parallel start turned over by themselves, so there is no relaxed parallel state to compare with. The list leaves out further states, from −17.4 up. In the list, the state at −1.5 is a metal.", "In its magnetic order, a distortion shifts atoms by up to 0.01 Å, which is averaged out in the structure that is given.", "The electrons with a U may settle in several states, and this is the lowest that a search found in this cell.", "A U works against bonds between atoms of Mo or W, and favours moments in their place. In our tests the U stretched the Mo–Mo pairs of four halides 0.6 to 0.7 Å beyond their measured lengths, which r²SCAN alone missed by 0.2 to 0.3. It stretched two other crystals' by 0.2, and left several as they were. In this crystal, atoms of Mo or W have moments, and their polyhedra share edges or faces. Not all such neighbours really bond. But if these do, their moments, their couplings and the gap may be false, and a form with shorter bonds may be more stable.", "The gap in r²SCAN+U+rVV10 may be too narrow, but a U on Mo or W can also open a gap in a crystal that is really a metal."]}}